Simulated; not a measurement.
{"formula": "BaCuSeF", "space_group": "P4/nmm", "property": "point defect", "of": {"defect": "interstitial H"}, "method": {"name": "HSE06 supercell at one k-point, with the atoms held where r²SCAN left them after a search in PBEsol, and corrected for its size", "program": "VASP 6.6.1, with our DFT code for the band gap and the permittivities, and pydefect 0.10.1 for the correction", "known_error": "Hydrogen's levels were 0.09 eV from measured ones on average in eight semiconductors."}, "notes": ["Charges from +1 to −1 were calculated, in a supercell of 64 atoms whose images lie 11.9 Å apart. There, at one mean-value k-point, away from Γ, VASP relaxed eleven defect structures with PBEsol, and then, with r²SCAN, the best at each charge that the defect held. A relaxation stops, often at its first step in the second functional, once it is predicted to gain under 4 meV more in the first or 8 meV in the second, and that gain is counted. One that runs out of steps may have up to 50 meV left. The size correction (after Kumagai and Oba) uses a static permittivity of 12.3 to 13.3 by axis.", "Only its likeliest places were calculated, so a lower one may have been missed. Only the nearest neighbours are listed, so longer bonds may be left out.", "The remaining notes are on the crystal's structure and ground state.", "r²SCAN puts Cu's and Ag's filled d levels too high, so such a compound's gap is typically 0.6 to 1.1 eV too narrow, and can close."], "caution": "Some of these results are doubtful; see the notes after them.", "structure": {"origin_choice": 2, "cell": {"a": 4.221, "c": 9.17}, "sites": [["Ba", "2c", 0.25, 0.25, 0.3288], ["Cu", "2a", 0.75, 0.25, 0], ["Se", "2c", 0.25, 0.25, 0.8483], ["F", "2b", 0.75, 0.25, 0.5]], "relaxed_in": "r²SCAN", "starting_structure": "a calculated one from the Materials Project"}, "values": {"host_band_gap_eV": 2.55, "stable_charges": [1, -1], "further_charges_may_be_stable": true, "transition_levels": [{"charges": "+1/-1", "above_valence_band_eV": 1.16, "below_conduction_band_eV": 1.38}]}, "ground_state": {"method": "r²SCAN", "program": "our DFT code", "energy_above_hull_meV_per_atom": 0, "magnetic_order": "none"}, "notes_on_the_results": {"notes": ["VASP then ran HSE06 on four of the defect's structures and on the perfect cell, with the atoms held. Those are the states that were stable in r²SCAN or might become so, and the hybrid hasn't tested any other charge. The valence-band top is the perfect cell's highest level, moved by r²SCAN's step from its k-point to the true top, and the gap of 2.5 eV is HSE06's by our DFT code.", "As the Fermi level rises through the gap, the defect's charge goes from +1 to −1. (+1/−1) lies 1.16 eV above the valence-band top and 1.38 eV below the conduction-band bottom. It takes more than one electron at once, but there the charge 0 lies 0.04 eV higher, so near that a negative U isn't shown.", "Counting from the valence-band top, the study from r²SCAN's energies, in the same gap, has (+1/0) at 0.96 eV; (0/−1) at 1.34 eV.", "At a charge of +1, it has 1 Se at 1.53 Å. At a charge of −1, it has 1 Cu at 1.60 Å and 1 Ba at 2.45 Å.", "In r²SCAN the lowest state at a charge of −1 came from the proton's own structure, and lies 0.04 eV below the best from the other starting structures.", "HSE06 often makes so wide a gap too narrow, by a few tenths of an eV or, in the widest, by over 2 eV, so levels may lie further from one edge or both than is given, and one just inside the true gap may be missed."]}, "run_times": {"this_property": ["Our DFT code, r²SCAN single point (8 atoms, 64 k-points): 8 s on 4 vCPUs (AMD EPYC).", "Our DFT code, HSE06 single point (8 atoms, 64 k-points): 27 s on 16 vCPUs (AMD EPYC).", "Our DFT code, r²SCAN single point with band energies (8 atoms, 128 k-points, bands at 4 k-points): 11 s on 4 vCPUs (AMD EPYC).", "Our DFT code, r²SCAN DFPT Γ-point phonons, permittivity and Born charges with their ground state (8 atoms, 100 k-points, further k-points of its own for the field's response): 45 s on 16 vCPUs (AMD EPYC).", "pydefect, finite-size charge corrections, 15 runs: 2 to 3 s each on 4 vCPUs (AMD EPYC), summing to 42 s.", "Its runs, timed or not, include those on the perfect crystal, and the semilocal search for the defect's structures."]}}